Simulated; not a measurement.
{"formula": "Sr6ScAl(BO3)6", "space_group": "R-3", "property": "refractive index and optical absorption", "method": {"name": "r²SCAN by independent particles, moved to HSE06's gap, without excitons, local fields, phonons or spin–orbit coupling", "program": "dft", "known_error": "In our tests on 54 crystals with direct gaps over 1.2 eV, it missed the refractive index measured below the gap by 3% on average, while Abbe numbers were about a quarter too high, and absorption near the edge was often only half the measured."}, "notes": ["The onsets share the error of HSE06's gap. In our tests on 19 crystals other than halides to which it gave over 6 eV, HSE06 missed the measured gap, mostly an edge of absorption, by 0.65 eV on average, and was usually too narrow.", "Coordinates of k are in the reciprocal axes of the conventional cell.", "The remaining notes are on the crystal's structure and ground state.", "The gap in r²SCAN is typically 20 to 30% too narrow, by our tests."], "values": {"refractive_index_at_long_wavelengths": 1.71, "electronic_permittivity": 2.92, "refractive_index_at_589_nm": 1.72, "refractive_index_at_589_nm_by_polarisation": {"across c": 1.72, "along c": 1.73}, "birefringence_at_long_wavelengths": 0.01, "birefringence_at_589_nm": 0.01, "abbe_number": 69, "onset_of_direct_absorption_at_1_per_μm_eV": 6.93, "onset_above_band_gap_eV": 0.03, "onset_of_direct_absorption_at_10_per_μm_eV": 7.0, "direct_absorption_at_589_nm_per_μm": 0, "efficiency_of_an_ideal_solar_cell_0.5_μm_thick_by_direct_absorption_percent": 0.0}, "structure": {"cell": {"a": 12.04, "c": 9.003}, "sites": [["Sr", "18f", 0.0402, 0.4727, 0.3049], ["Sc", "3a", 0, 0, 0], ["Al", "3b", 0, 0, 0.5], ["B", "18f", 0.0559, 0.1864, 0.2388], ["O", "18f", 0.0105, 0.2641, 0.1915], ["O", "18f", 0.028, 0.8755, 0.1428], ["O", "18f", 0.044, 0.1502, 0.3862]], "relaxed_in": "r²SCAN", "starting_structure": "a calculated one from the Materials Cloud three-dimensional crystals database, as copied in the data set Massive Atomic Diversity"}, "ground_state": {"method": "r²SCAN", "program": "dft", "energy_above_hull_meV_per_atom": 0, "magnetic_order": "none"}, "notes_on_the_results": {"notes": ["Every transition is moved up by 1.52 eV, which makes the least direct gap 6.93 eV, as in HSE06. The band gap in HSE06 is 6.90 eV, and without phonons nothing is absorbed between the two.", "The transition across r²SCAN's least direct gap, at a point near k = (0.74, −0.37, 0.06), is weak: its Kane energy 2|p|²/m is 0.04 eV, as a mean over polarisations (0.03 across c and 0.05 along c). The first transition at that point whose mean Kane energy is 1 eV or more lies 2.20 eV higher. But absorption is strong just above that gap, so the transition across the least direct gap doesn't describe the edge.", "Up to 14 eV, the mean ε₂, smoothed, has peaks of 0.54 at 7.1 eV, 1.0 at 8.2 eV and 4.3 at 11.3 eV."]}, "run_times": {"this_property": ["HSE06 single point with band energies (32 atoms, 3×3×3 k-mesh, bands at 4 k-points): 88 s on 16 vCPUs (AMD EPYC).", "r²SCAN single point with independent-particle optics, 2 runs (32 atoms, 54 k-points): 41 s (1 k-point for the optics, 91 empty bands) and 8.5 min (121 empty bands) on 4 vCPUs (AMD EPYC).", "Together these used 60 vCPU-minutes."]}}